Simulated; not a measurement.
{"formula": "Rb2GeS3", "space_group": "C2/m", "property": "infrared spectrum", "method": {"name": "r²SCAN+rVV10, from the harmonic vibrations at Γ and the Born charges, with the response to a field in r²SCAN", "program": "dft", "known_error": "In our tests of r²SCAN on 200 measured infrared and Raman lines of 41 crystals, half of the frequencies were within 1.6% and nine in ten within 7%, soft ones worst, but no intensity was compared with a measurement."}, "notes": ["By symmetry, the optical modes are 11Ag + 7Bg, seen in Raman spectra alone; and 5Au + 10Bu, seen in infrared spectra alone.", "Only a few kinds of bond are examined in naming a mode's motion, so it may also stretch others.", "The lines are at their harmonic, transverse frequencies. Stability away from Γ wasn't calculated. Intensities are areas, averaged over directions and for a mole of the formula as it's written. A relative one has the largest as 100, and is null where symmetry forbids the line. Brackets give the direction of the field that is absorbed. Only the main shares of the kinetic energy are given.", "The remaining notes are on the crystal's structure and ground state.", "The gap in r²SCAN+rVV10 is typically 20 to 30% too narrow, by our tests."], "caution": "The crystal's structure or ground state is in some doubt; see the notes after the results.", "structure": {"cell": {"a": 13.328, "b": 6.864, "c": 9.581, "beta": 124.89}, "sites": [["Rb", "4i", 0.082, 0, 0.3626], ["Rb", "4i", 0.3059, 0, 0.1844], ["Ge", "4i", 0.3804, 0, 0.8144], ["S", "4g", 0, 0.2552, 0], ["S", "4i", 0.2035, 0, 0.7739], ["S", "4i", 0.3873, 0, 0.5949]], "relaxed_in": "r²SCAN+rVV10", "starting_structure": "a measured one from the Crystallography Open Database"}, "values": {"infrared_active_lines": 15, "strongest_line_cm-1": 438, "its_intensity_km_per_mol": 311, "total_intensity_km_per_mol": 1194, "highest_polar_longitudinal_frequency_cm-1": 466, "lines": [{"frequency_cm-1": 30, "symmetry": "Bg", "relative_intensity": null, "raman_active": true, "kinetic_energy": "Rb 50%, S 44%"}, {"frequency_cm-1": 51, "symmetry": "Ag", "relative_intensity": null, "raman_active": true, "kinetic_energy": "Rb 93%"}, {"frequency_cm-1": 53, "symmetry": "Bg", "relative_intensity": null, "raman_active": true, "kinetic_energy": "Rb 73%, S 22%"}, {"frequency_cm-1": 55, "symmetry": "Au (∥ b)", "relative_intensity": 0, "raman_active": false, "kinetic_energy": "Rb 86%"}, {"frequency_cm-1": 56, "symmetry": "Bu (⊥ b)", "relative_intensity": 10, "raman_active": false, "kinetic_energy": "Rb 54%, S 37%"}, {"frequency_cm-1": 63, "symmetry": "Ag", "relative_intensity": null, "raman_active": true, "kinetic_energy": "Rb 80%"}, {"frequency_cm-1": 73, "symmetry": "Bu (⊥ b)", "relative_intensity": 1, "raman_active": false, "kinetic_energy": "Rb 87%"}, {"frequency_cm-1": 78, "symmetry": "Ag", "relative_intensity": null, "raman_active": true, "kinetic_energy": "Rb 96%"}, {"frequency_cm-1": 79, "symmetry": "Bu (⊥ b)", "relative_intensity": 2, "raman_active": false, "kinetic_energy": "Rb 79%"}, {"frequency_cm-1": 82, "symmetry": "Ag", "relative_intensity": null, "raman_active": true, "kinetic_energy": "Rb 93%"}, {"frequency_cm-1": 84, "symmetry": "Au (∥ b)", "relative_intensity": 18, "raman_active": false, "kinetic_energy": "Rb 49%, Ge 27%, S 25%"}, {"frequency_cm-1": 90, "symmetry": "Bg", "relative_intensity": null, "raman_active": true, "kinetic_energy": "Rb 47%, S 47%"}, {"frequency_cm-1": 95, "symmetry": "Bg", "relative_intensity": null, "raman_active": true, "kinetic_energy": "S 54%, Rb 24%, Ge 22%", "motion": "turns Ge₂S₆ groups"}, {"frequency_cm-1": 103, "symmetry": "Bu (⊥ b)", "relative_intensity": 11, "raman_active": false, "kinetic_energy": "Rb 58%, Ge 24%, S 19%"}, {"frequency_cm-1": 111, "symmetry": "Ag", "relative_intensity": null, "raman_active": true, "kinetic_energy": "S 39%, Ge 37%, Rb 25%", "motion": "turns Ge₂S₆ groups"}, {"frequency_cm-1": 126, "symmetry": "Bu (⊥ b)", "relative_intensity": 9, "raman_active": false, "kinetic_energy": "S 75%, Rb 17%", "motion": "bends Ge₂S₆ groups"}, {"frequency_cm-1": 130, "symmetry": "Au (∥ b)", "relative_intensity": 0, "raman_active": false, "kinetic_energy": "S 87%", "motion": "bends Ge₂S₆ groups"}, {"frequency_cm-1": 153, "symmetry": "Bg", "relative_intensity": null, "raman_active": true, "kinetic_energy": "S 95%", "motion": "bends Ge₂S₆ groups"}, {"frequency_cm-1": 157, "symmetry": "Ag", "relative_intensity": null, "raman_active": true, "kinetic_energy": "S 61%, Ge 32%", "motion": "bends Ge₂S₆ groups"}, {"frequency_cm-1": 162, "symmetry": "Au (∥ b)", "relative_intensity": 11, "raman_active": false, "kinetic_energy": "S 87%", "motion": "bends Ge₂S₆ groups"}, {"frequency_cm-1": 170, "symmetry": "Bg", "relative_intensity": null, "raman_active": true, "kinetic_energy": "S 52%, Ge 47%", "motion": "bends Ge₂S₆ groups"}, {"frequency_cm-1": 172, "symmetry": "Ag", "relative_intensity": null, "raman_active": true, "kinetic_energy": "S 78%, Ge 16%", "motion": "bends Ge₂S₆ groups"}, {"frequency_cm-1": 193, "symmetry": "Bu (⊥ b)", "relative_intensity": 39, "raman_active": false, "kinetic_energy": "S 86%", "motion": "bends Ge₂S₆ groups"}, {"frequency_cm-1": 206, "symmetry": "Bu (⊥ b)", "relative_intensity": 9, "raman_active": false, "kinetic_energy": "S 82%, Ge 17%", "motion": "bends Ge₂S₆ groups"}, {"frequency_cm-1": 220, "symmetry": "Ag", "relative_intensity": null, "raman_active": true, "kinetic_energy": "S 66%, Ge 33%", "motion": "bends Ge₂S₆ groups"}, {"frequency_cm-1": 273, "symmetry": "Bg", "relative_intensity": null, "raman_active": true, "kinetic_energy": "S 85%", "motion": "stretches Ge–S antisymmetrically"}, {"frequency_cm-1": 317, "symmetry": "Bu (⊥ b)", "relative_intensity": 80, "raman_active": false, "kinetic_energy": "S 75%, Ge 25%", "motion": "stretches Ge–S"}, {"frequency_cm-1": 349, "symmetry": "Au (∥ b)", "relative_intensity": 40, "raman_active": false, "kinetic_energy": "S 60%, Ge 40%", "motion": "stretches Ge–S"}, {"frequency_cm-1": 361, "symmetry": "Ag", "relative_intensity": null, "raman_active": true, "kinetic_energy": "S 95%", "motion": "stretches Ge–S symmetrically"}, {"frequency_cm-1": 393, "symmetry": "Bu (⊥ b)", "relative_intensity": 53, "raman_active": false, "kinetic_energy": "S 89%", "motion": "stretches Ge–S symmetrically"}, {"frequency_cm-1": 420, "symmetry": "Ag", "relative_intensity": null, "raman_active": true, "kinetic_energy": "S 73%, Ge 27%", "motion": "stretches Ge–S symmetrically"}, {"frequency_cm-1": 437, "symmetry": "Ag", "relative_intensity": null, "raman_active": true, "kinetic_energy": "S 63%, Ge 37%", "motion": "stretches Ge–S antisymmetrically"}, {"frequency_cm-1": 438, "symmetry": "Bu (⊥ b)", "relative_intensity": 100, "raman_active": false, "kinetic_energy": "S 62%, Ge 38%", "motion": "stretches Ge–S antisymmetrically"}]}, "ground_state": {"method": "r²SCAN+rVV10", "program": "dft", "energy_above_hull_meV_per_atom": 0, "magnetic_order": "none"}, "notes_on_the_results": {"notes": ["The Born charges, as means over directions and each element's atoms, are 1.23 for Rb, 2.42 for Ge and −1.63 for S. A line's dipole needn't follow from the mean Born charges, since their principal values run from 1.36 to 3.36 for Ge and from −2.47 to −0.90 for S.", "The remaining notes are on the crystal's structure and ground state.", "Learned potentials relaxed some other structures of this formula and put them higher, and DFT didn't calculate them, so one may still be lower."]}, "run_times": {"this_property": ["r²SCAN+rVV10 finite-difference Γ-point phonons with their ground state (12 atoms, 45 k-points): 7 s on one H100 GPU.", "r²SCAN DFPT permittivity and Born charges with their ground state (12 atoms, 45 k-points, further k-points of its own for the field's response): 94 s on 4 vCPUs (Intel Xeon Platinum 8488C).", "Together these used 6.3 vCPU-minutes and 7 s of an H100."]}}